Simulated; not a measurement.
{"formula": "Hf4CoAu", "space_group": "P4/mmm", "property": "plasma frequency and Fermi velocity", "method": {"name": "r²SCAN", "program": "The DFT code and BoltzTraP2 26.3.1", "known_error": "In our tests on 28 metals, its plasma frequencies missed the measured ones by 13% in the median and were mostly too high, most of all in the magnets Fe and FeSn, at 1.7 and 2.6 times the measured."}, "notes": ["BoltzTraP2 interpolated the bands from 242 irreducible k-points. The sums over the Fermi surface are at 300 K, without spin–orbit coupling. The plasma frequency is Drude's, unscreened. All electrons are taken to have one mean free path λ, which isn't calculated. Correlations that make electrons heavier are left out.", "These are the figures of the magnetic order that is given, and can change much with that order.", "The remaining notes are on the crystal's structure and ground state.", "r²SCAN puts the magnetic metals Cr, Fe and Co too low in energy beside many of their compounds, so one that has been made can seem unstable, most of all where that element is among its competing phases.", "r²SCAN can give a metal moments that are too large, or that the real one lacks, and can choose the wrong order."], "caution": "The crystal's structure or ground state is in some doubt; see the notes after the results.", "structure": {"cell": {"a": 3.19, "c": 11.225}, "sites": [["Hf", "2g", 0, 0, 0.3281], ["Hf", "2h", 0.5, 0.5, 0.1422], ["Co", "1a", 0, 0, 0], ["Au", "1d", 0.5, 0.5, 0.5]], "relaxed_in": "r²SCAN", "starting_structure": "a guess, made by putting other elements into a structure that a learned potential had relaxed, and scaling its cell"}, "values": {"plasma_frequency_eV": 3.36, "rms_fermi_velocity_1e5_m_per_s": 3.42, "resistivity_times_mean_free_path_1e-16_ohm_m2": 19.3, "lowest_plasma_frequency_eV": 1.62, "highest_plasma_frequency_eV": 3.95, "resistivity_times_mean_free_path_along_best_axis_1e-16_ohm_m2": 14.0, "resistivity_times_mean_free_path_along_worst_axis_1e-16_ohm_m2": 78.3}, "ground_state": {"method": "r²SCAN", "program": "dft", "energy_above_hull_meV_per_atom": 24, "magnetic_order": "antiferromagnetic", "kind_of_order_is_decided_in_this_method": false}, "notes_on_the_results": {"notes": ["The plasma frequency is 3.95 eV in the ab plane and 1.62 along c, with a root mean square of 3.36. On their own k-mesh, these sums have 0.70 states per eV and atom at the Fermi level.", "The resistivity times λ is 14.0 × 10⁻¹⁶ Ω m² in the ab plane and 78.3 along c, with a harmonic mean of 19.3.", "The remaining notes are on the crystal's structure and ground state.", "The magnetic order is undecided, since the lowest states are too close to rank with confidence."]}, "run_times": {"this_property": ["r²SCAN single point with band energies, 5 runs (12 atoms, 484 k-points, spin-polarised): from 46 s (bands at 57 k-points) to 1.7 min (bands at 320 k-points) on 16 vCPUs (AMD EPYC), summing to 6.1 min.", "BoltzTraP2, band interpolation and Boltzmann transport, 3 runs (12 atoms, 16 bands): from 6 s (242 irreducible k-points) to 8 s (57 irreducible k-points) on 4 vCPUs (AMD EPYC), summing to 21 s.", "Together these used 98 vCPU-minutes."]}}